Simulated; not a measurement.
{"formula": "Y3RuI3", "space_group": "P2_1/m", "property": "Bader charges", "method": {"name": "r²SCAN+rVV10, with Bader's analysis of the density", "program": "our DFT code", "known_error": "In our tests on over 100 crystals, our DFT code's and VASP's mean charges of an element differed by 0.01 e in the median, and by about 0.3 e at most, in perchlorates, where our DFT code's match a calculation with all the electrons."}, "notes": ["Sites are numbered by element in the order of the structure's list, and are given only where an element's atoms differ by 0.05 e or more.", "A Bader charge is not an oxidation state: in a salt it's usually smaller, and in an alloy it also counts how the atoms share the space.", "Our own script averages the atoms' charges, and gives any maximum of the density on a bond between two like atoms of a non-metal or metalloid to those atoms.", "Electrons between the atoms, as in an electride, count as an atom's unless the density has a maximum there.", "The values leave out spin–orbit coupling."], "values": {"mean_charges_e": {"Y": 1.58, "Ru": -2.42, "I": -0.77}, "charges_of_unlike_sites_e": {"Y1": 1.68, "Y2": 1.46, "Y3": 1.59, "I1": -0.77, "I2": -0.82, "I3": -0.72}, "mean_basin_volumes_Å3": {"Y": 17.5, "Ru": 32.8, "I": 45.1}}, "structure": {"cell": {"a": 8.703, "b": 4.197, "c": 12.126, "beta": 94.59}, "sites": [["Y", "2e", 0.1041, 0.25, 0.322], ["Y", "2e", 0.1303, 0.25, 0.873], ["Y", "2e", 0.7348, 0.25, 0.8924], ["Ru", "2e", 0.0564, 0.25, 0.0955], ["I", "2e", 0.1465, 0.25, 0.6068], ["I", "2e", 0.575, 0.25, 0.1356], ["I", "2e", 0.6362, 0.25, 0.629]], "relaxed_in": "r²SCAN+rVV10", "starting_structure": "a calculated one from the Materials Project"}, "ground_state": {"method": "r²SCAN+rVV10", "program": "our DFT code", "energy_above_hull_meV_per_atom": 0, "magnetic_order": "none"}, "run_times": {"this_property": ["Our DFT code, r²SCAN+rVV10 single point with Bader charges (14 atoms, 192 k-points): 23 s on 16 vCPUs (AMD EPYC)."]}}